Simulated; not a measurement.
{"formula": "Sb6O7(SO4)2", "space_group": "Ccc2", "property": "orbital make-up of the electronic states", "method": {"name": "r²SCAN, with Löwdin's projections of the states", "program": "our DFT code", "known_error": "In our tests on 61 crystals, our DFT code and VASP agreed within 0.05 eV on a centre and 1 point on a share nine times in ten, but another choice of orbitals often changes a share by 10 to 60% of itself, and typically moves a centre by 0.1 eV, or by 0.3 for an early metal's d and 0.7 for a metal's p."}, "notes": ["Our DFT code projects the states on free atoms' orbitals, made orthogonal by Löwdin's method, and our own script averages over energy, so counts and shares are approximate.", "A shell's centre is the mean energy of the middle 80% of its filled states, over all its element's atoms, and its marks are the means around their 10% and 90% points. Its count includes its share of the bonds, so a formally empty shell has one too.", "What a shell has below the lowest energy that is counted, as in the 2s bands of N, O and F, is left out, so its count can be short.", "Energies are from the valence-band top, and states are counted down to −12 eV, or −17 for Sb 5s. A shell may have gaps between its marks, so its centre is a mean and needn't be a level. Weight in a distant band can pull a mark far out, and the centre too.", "The shares of the highest filled and the lowest empty state are means over any states that are degenerate with them. Those within 0.3 eV can differ, since a flatter band nearby can outweigh that state.", "The rest of the states lies in shells that aren't named, such as most elements' outer s, or in no orbital, as between the atoms.", "These states are calculated without spin–orbit coupling, which would split Sb 5p.", "The remaining notes are on the crystal's structure and ground state.", "The gap in r²SCAN is typically 20 to 30% too narrow, by our tests."], "structure": {"cell": {"a": 12.192, "b": 18.908, "c": 5.911}, "sites": [["Sb", "8d", 0.0905, 0.2084, 0], ["Sb", "8d", 0.1081, 0.0663, 0.366], ["Sb", "8d", 0.1901, 0.4343, 0.9782], ["O", "4a", 0, 0, 0.225], ["O", "8d", 0.0075, 0.1656, 0.2669], ["O", "8d", 0.0566, 0.2863, 0.5877], ["O", "8d", 0.077, 0.414, 0.5368], ["O", "8d", 0.1531, 0.1025, 0.046], ["O", "8d", 0.1906, 0.332, 0.3209], ["O", "8d", 0.2175, 0.3463, 0.7245], ["O", "8d", 0.24, 0.0012, 0.2562], ["S", "8d", 0.1328, 0.3458, 0.5343]], "relaxed_in": "r²SCAN", "starting_structure": "a measured one from the Crystallography Open Database"}, "values": {"filled_shells": {"Sb 5s": {"electrons_per_atom": 1.6, "centre_eV": -5.77, "lower_mark_eV": -9.7, "upper_mark_eV": -0.4}, "Sb 5p": {"electrons_per_atom": 1.4, "centre_eV": -3.66, "lower_mark_eV": -6.7, "upper_mark_eV": -0.5}, "O 2p": {"electrons_per_atom": 4.9, "centre_eV": -3.31, "lower_mark_eV": -7.4, "upper_mark_eV": -0.8}, "S 3p": {"electrons_per_atom": 1.2, "centre_eV": -6.37, "lower_mark_eV": -7.5, "upper_mark_eV": -3.9}}, "shares_within_0.3_eV_of_the_valence_band_top_percent": {"O 2p": 61, "Sb 5s": 23, "Sb 5p": 14, "the rest": 2}, "shares_within_0.3_eV_of_the_conduction_band_bottom_percent": {"Sb 5p": 73, "O 2p": 7, "S 3p": 2, "Sb 5s": 2, "the rest": 18}, "shares_of_the_highest_filled_state_percent": {"O 2p": 61, "Sb 5s": 26, "Sb 5p": 11, "the rest": 2}, "shares_of_the_lowest_empty_state_percent": {"Sb 5p": 71, "O 2p": 5, "Sb 5s": 3, "S 3p": 2, "the rest": 18}}, "ground_state": {"method": "r²SCAN", "program": "our DFT code", "energy_above_hull_meV_per_atom": 0, "magnetic_order": "none"}, "run_times": {"this_property": ["Our DFT code, r²SCAN single point with density of states (46 atoms, 45 k-points, 360-point k-mesh for the density of states): 3.9 min on 16 vCPUs (AMD EPYC)."]}}